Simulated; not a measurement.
{"material": "amorphous Al₅₄Hf₄₆ oxide", "family": "amorphous high-κ oxides", "design": {"base": "Al", "second": "Hf", "second_percent": 46, "third": null, "third_percent": 0, "fourth": null, "fourth_percent": 0, "nitrogen": 0}, "nominal_atomic_percent": {"Al": 19.78, "Hf": 16.85, "O": 63.37}, "method": "One cell of this glass, which learned potentials quenched from the melt and DFT then relaxed. One cell's values scatter about the glass's. Springs kept the hot anions from pairing. So fast a quench leaves more disorder than a real glass has, and the composition may really crystallise or unmix. VASP then calculated the cells in r²SCAN+rVV10 at one k-point, without spin. A cell counts as relaxed if no force is over 0.15 eV/Å. A learned potential proposes how the ions follow a strain or a field, and directions in which it slides are pinned. That can leave one cell's modulus a fifth too high. The moduli are Voigt's averages, an upper bound. Neighbours are counted within 1.32 times the cation's usual distance to its three nearest anions, and their means are over the cations. The mean bond length averages each kind of bond's median. The formation energy is from the elements' crystals and molecules, whose runs had their own cutoff and k-meshes, with no correction. The electrons' responses are plain r²SCAN's. The spectrum is of independent electrons on a finer mesh, with the empty bands raised by HSE06's shift. Tauc's line is fitted where α is 30,000 to 200,000 per cm, and no gap is given where it ends well below the cells' lowest transitions. The index is at 633 nm, from ε∞ in a finite field, with that spectrum's dispersion.", "check_against_measurements": {"summary": "Against measurements on dense films and bulk glasses of oxides and oxynitrides, this method's mean error, and its root-mean-square error in a change, were: density 1% low and 5% (45 cases); Young's modulus 18% low and 21% (29 cases); index 1% high and 3% (34 cases); dielectric constant κ 3% low and 37% (76 cases); Tauc gap 13% low and 23% (31 cases, and 1 with no value). Over amorphous materials of all sorts, they were 1% high and 2% for 50 bond lengths, and 1% high and 13% for 53 coordination numbers. No formation energy or thermal conductivity was compared.", "properties": {"density": {"bar": "met", "least_change_taken_as_resolved": "12%"}, "Young's modulus": {"bar": "missed, with an error in a change of 21% (23% among films), against a bar of 11% and 64% for predicting no change", "least_change_taken_as_resolved": "26%"}, "refractive index": {"bar": "missed, with an error in a change of 4.1% among films, against a bar of 3.5% and 19% for predicting no change", "least_change_taken_as_resolved": "7%"}, "dielectric constant κ": {"bar": "missed, with an error in a change of 37% (45% among films), against a bar of 15% and 90% for predicting no change", "least_change_taken_as_resolved": "57%"}, "Tauc gap": {"bar": "missed, with an error in a change of 23%, against a bar of 9% and 39% for predicting no change", "least_change_taken_as_resolved": "26%"}, "mean bond length": {"bar": "missed, with an error in a change of 2.7% among films, against a bar of 2% and 22% for predicting no change", "least_change_taken_as_resolved": "4%"}, "mean coordination number": {"bar": "missed, with an error in a change of 13% (15% among films), against a bar of 10% and 69% for predicting no change", "least_change_taken_as_resolved": "17%"}}}, "atoms_in_the_cell": {"Al": 20, "Hf": 17, "O": 64}, "density_g_per_cm3": 6.56, "youngs_modulus_gpa": 161.168, "mean_coordination": 5.541, "mean_bond_length_angstrom": 1.973, "formation_energy_ev_per_atom": -3.463, "bulk_modulus_gpa": 120.14, "shear_modulus_gpa": 63.133, "failures": [], "structure_from_the_learned_potential": {"cubic_cell_side_angstrom": 10.522, "positions_angstrom": {"Al": [[5.653, 8.966, 10.2], [8.004, 8.628, 8.629], [10.062, 8.96, 4.662], [8.291, 1.74, 3.146], [10.174, 4.121, 3.002], [8.373, 6.496, 5.705], [5.25, 8.124, 2.446], [1.746, 0.6, 5.21], [8.204, 3.59, 0.74], [1.609, 8.504, 2.781], [9.9, 3.923, 6.0], [1.113, 2.857, 1.109], [9.474, 1.484, 9.953], [4.811, 3.622, 7.973], [3.397, 2.095, 10.509], [9.439, 6.243, 10.119], [0.706, 6.479, 4.6], [7.171, 9.764, 3.827], [1.497, 10.436, 0.179], [0.305, 10.176, 8.072]], "Hf": [[3.455, 8.668, 5.047], [4.89, 5.773, 0.235], [1.625, 4.644, 8.685], [2.196, 7.578, 9.944], [4.114, 0.343, 2.768], [8.81, 0.57, 6.272], [2.792, 3.884, 5.683], [7.493, 5.152, 8.185], [7.524, 6.327, 2.146], [8.918, 9.281, 1.361], [5.417, 3.276, 2.531], [3.545, 0.182, 7.712], [2.8, 5.557, 2.716], [6.173, 2.275, 5.698], [6.318, 1.469, 8.909], [4.798, 7.178, 7.687], [5.698, 5.531, 4.82]], "O": [[2.114, 3.408, 10.228], [8.965, 4.828, 1.931], [4.997, 1.757, 3.955], [6.292, 8.297, 8.356], [4.471, 6.985, 5.643], [5.333, 9.419, 3.897], [8.602, 4.691, 9.809], [3.076, 3.683, 7.746], [0.839, 4.158, 6.924], [2.364, 10.161, 3.498], [7.598, 9.448, 10.188], [5.389, 5.362, 8.772], [9.832, 2.446, 3.193], [8.041, 0.133, 2.468], [10.017, 2.829, 0.432], [1.064, 6.716, 2.847], [4.882, 4.151, 6.215], [9.864, 7.323, 5.399], [7.276, 8.363, 2.629], [0.005, 0.075, 5.18], [2.673, 0.748, 9.519], [7.3, 2.644, 2.033], [7.81, 2.049, 10.089], [4.219, 7.842, 9.665], [9.261, 9.401, 7.627], [7.032, 0.761, 7.16], [9.936, 1.183, 8.308], [10.305, 8.994, 2.883], [10.219, 4.896, 4.551], [2.189, 5.586, 4.861], [3.44, 7.789, 3.085], [5.47, 6.337, 2.919], [7.619, 6.167, 4.182], [5.136, 10.443, 9.23], [4.749, 1.774, 7.195], [10.157, 0.066, 0.303], [8.54, 6.959, 8.775], [6.614, 3.738, 4.35], [2.786, 6.254, 8.368], [0.622, 6.141, 9.81], [4.07, 4.357, 3.905], [1.313, 4.115, 2.32], [3.003, 6.381, 0.83], [1.884, 8.921, 1.039], [8.963, 7.26, 0.933], [8.849, 5.12, 6.748], [4.5, 1.789, 1.421], [4.917, 9.555, 1.367], [6.028, 7.351, 0.75], [8.305, 9.298, 5.085], [7.414, 1.035, 4.599], [4.077, 4.347, 1.424], [1.972, 2.314, 4.974], [3.641, 8.754, 7.207], [1.177, 9.186, 9.207], [3.503, 0.094, 5.578], [6.732, 6.366, 6.596], [8.935, 2.515, 5.999], [1.472, 8.254, 4.847], [1.605, 0.257, 7.061], [6.686, 3.323, 7.746], [1.98, 1.334, 1.25], [4.831, 2.762, 9.571], [6.578, 4.776, 1.007]]}}, "structure_relaxed_by_dft": {"cubic_cell_side_angstrom": 10.519, "positions_angstrom": {"Al": [[5.637, 8.956, 10.18], [7.989, 8.628, 8.625], [10.069, 8.957, 4.67], [8.282, 1.735, 3.145], [10.173, 4.113, 3.012], [8.363, 6.506, 5.71], [5.247, 8.125, 2.43], [1.749, 0.6, 5.212], [8.208, 3.592, 0.741], [1.602, 8.503, 2.781], [9.876, 3.915, 5.999], [1.13, 2.856, 1.12], [9.474, 1.489, 9.942], [4.827, 3.616, 7.968], [3.412, 2.096, 10.503], [9.446, 6.249, 10.105], [0.705, 6.47, 4.608], [7.161, 9.758, 3.823], [1.506, 10.43, 0.183], [0.308, 10.169, 8.061]], "Hf": [[3.46, 8.663, 5.04], [4.877, 5.763, 0.232], [1.632, 4.628, 8.674], [2.187, 7.569, 9.939], [4.098, 0.356, 2.751], [8.8, 0.563, 6.272], [2.811, 3.882, 5.674], [7.486, 5.154, 8.187], [7.521, 6.322, 2.142], [8.911, 9.282, 1.363], [5.42, 3.275, 2.53], [3.551, 0.187, 7.702], [2.809, 5.571, 2.722], [6.207, 2.293, 5.701], [6.325, 1.459, 8.913], [4.777, 7.166, 7.68], [5.703, 5.539, 4.817]], "O": [[2.126, 3.405, 10.232], [8.957, 4.822, 1.948], [5.004, 1.752, 3.945], [6.277, 8.28, 8.385], [4.465, 6.972, 5.637], [5.325, 9.414, 3.884], [8.594, 4.703, 9.818], [3.093, 3.693, 7.734], [0.821, 4.142, 6.93], [2.358, 10.148, 3.502], [7.588, 9.474, 10.178], [5.394, 5.351, 8.768], [9.827, 2.438, 3.208], [8.017, 0.136, 2.456], [10.03, 2.823, 0.434], [1.06, 6.719, 2.856], [4.908, 4.142, 6.209], [9.865, 7.317, 5.401], [7.272, 8.359, 2.624], [0.004, 0.078, 5.194], [2.669, 0.753, 9.519], [7.301, 2.644, 2.03], [7.814, 2.063, 10.091], [4.206, 7.83, 9.66], [9.255, 9.39, 7.628], [7.029, 0.747, 7.165], [9.914, 1.174, 8.287], [10.293, 9.0, 2.884], [10.223, 4.889, 4.559], [2.193, 5.595, 4.879], [3.433, 7.775, 3.08], [5.456, 6.334, 2.914], [7.613, 6.181, 4.183], [5.116, 10.437, 9.219], [4.764, 1.78, 7.192], [10.16, 0.067, 0.293], [8.535, 6.963, 8.77], [6.623, 3.748, 4.33], [2.807, 6.244, 8.367], [0.633, 6.135, 9.787], [4.075, 4.359, 3.918], [1.313, 4.118, 2.325], [2.999, 6.383, 0.835], [1.876, 8.911, 1.041], [8.956, 7.263, 0.924], [8.831, 5.119, 6.739], [4.52, 1.789, 1.407], [4.906, 9.556, 1.354], [6.014, 7.348, 0.744], [8.301, 9.286, 5.082], [7.412, 1.022, 4.593], [4.069, 4.345, 1.436], [1.978, 2.315, 4.967], [3.648, 8.753, 7.192], [1.187, 9.185, 9.198], [3.507, 0.093, 5.573], [6.727, 6.375, 6.604], [8.855, 2.532, 6.001], [1.468, 8.263, 4.842], [1.611, 0.269, 7.064], [6.695, 3.314, 7.763], [2.008, 1.328, 1.27], [4.834, 2.763, 9.566], [6.567, 4.775, 1.013]]}}, "run_times": ["melt and quench on the learned potential PET-MAD-S 1.6 (with VASP's single points, to correct its pressure), 6 runs (101 atoms): 4,055 to 6,193 s each on 4 vCPUs (AMD EPYC, Intel Xeon).", "r²SCAN+rVV10 relaxation in VASP, 6 runs (101 atoms): 301 to 980 s each on 16 vCPUs (AMD EPYC).", "r²SCAN response to a field in VASP, 4 runs (101 atoms): 1,013 to 2,770 s each on 16 vCPUs (AMD EPYC, Intel Xeon).", "r²SCAN+rVV10 force constants in VASP, 4 runs (101 atoms): 649 to 679 s each on 16 vCPUs (AMD EPYC).", "r²SCAN+rVV10 elastic constants in VASP, 6 runs (101 atoms): 771 to 1,378 s each on 16 vCPUs (AMD EPYC).", "HSE06 levels in VASP, 4 runs (101 atoms): 131 to 300 s each on 16 vCPUs (AMD EPYC).", "r²SCAN optical spectrum in VASP, 4 runs (101 atoms): 551 to 977 s each on 16 vCPUs (AMD EPYC)."]}